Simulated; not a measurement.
{"formula": "Rh2CuGa", "space_group": "Fm-3m", "property": "surface energy and work function", "of": {"face": "(1 1 1)", "terminations": ["Ga, with Rh at 0.86 Å beneath it as cut", "Rh, with Cu at 0.86 Å beneath it as cut"]}, "method": {"name": "r²SCAN on a slab", "program": "dft", "known_error": "In our r²SCAN tests, work functions were 0.2 eV too low on average and up to 0.7 (37 faces of 16 crystals), and five elements' mean surface energies within 21% of measurement; compounds' are untested."}, "notes": ["The surface stress is rough: in our test on one face of a metal, it went from 0.8 to 1.9 N/m with the mesh and the thickness.", "The cut breaks 26.2 Rh–Ga (2.57 Å), 19.7 Cu–Ga (2.97 Å), 19.7 Rh–Rh (2.97 Å) and 13.1 Rh–Cu (2.57 Å) bonds per nm², for the two new faces together.", "The slab's two sides differ, so its energy and stress are their means, and any pair of numbers is in the order of the terminations.", "The slab is bare and stoichiometric. A learned potential (PET-OMat) chose its cut and starting positions, from which r²SCAN relaxed it, with its middle held. A reconstruction may have been missed, and no other thickness was tried."], "values": {"mean_surface_energy_J_per_m2": 2.39, "work_function_eV": [4.65, 4.66], "mean_tensile_surface_stress_averaged_over_directions_N_per_m": 1.3, "outer_atoms_move_out_from_slab_middle_A": [{"Ga": -0.18}, {"Rh": -0.24}]}, "structure": {"cell": {"a": 5.936}, "sites": [["Rh", "8c", 0.25, 0.25, 0.25], ["Cu", "4a", 0, 0, 0], ["Ga", "4b", 0.5, 0.5, 0.5]], "relaxed_in": "r²SCAN", "starting_structure": "a calculated one from the Materials Project", "slab": {"atoms": 20, "thickness_A": 17.1, "surface_cell": {"a": 4.2, "b": 4.2, "gamma": 120.0}}}, "ground_state": {"method": "r²SCAN", "program": "dft", "energy_above_hull_meV_per_atom": 18, "magnetic_order": "none"}, "notes_on_the_results": {"notes": ["Another cut of this face gives 2.32 J/m², as the mean of its two sides.", "Another cut of this face gives 2.32 J/m²."]}, "run_times": {"this_property": ["The learned potential PET-OMat, first guess at the structure, which DFT may not use (4 atoms): 7 s on 4 vCPUs (AMD EPYC).", "The learned potential PET-OMat, screening and relaxations of candidate slabs, 3 runs (at most 112 atoms): from 27 s (1 face) to 51 s (7 faces) on 16 vCPUs, summing to 1.9 min.", "r²SCAN relaxation in a fixed cell, 5 runs (cell with vacuum): from 13 s (20 atoms, 81 k-points, 5 steps) to 1.9 min (40 atoms, 45 k-points, 5 steps) on 16 vCPUs, summing to 4.2 min.", "r²SCAN single point, 6 runs: from 34 s (20 atoms, 169 k-points, cell with vacuum) to 3.9 min (40 atoms, 104 k-points, cell with vacuum) on 16 vCPUs (Intel Xeon), summing to 8.3 min.", "r²SCAN single point, 3 runs (4 atoms): from 50 s (3,211 k-points) to 1.8 min (4,030 k-points) on 4 vCPUs (Intel Xeon), summing to 4.0 min.", "Together these used 4.1 vCPU-hours.", "These runs were for 5 cuts of its faces together."]}}